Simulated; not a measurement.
{"material": "amorphous SiO₂/largely crystalline HfO₂ with an oxide layer of 50% Al and 50% Eu", "family": "dipole layers between amorphous silica and largely crystalline hafnia", "design": {"dopant": "Eu", "codopant": "Al", "share": 50}, "added_cations_1e14_per_cm2": {"Al": 3.63, "Eu": 3.63}, "method": "Learned potentials made this structure. NEP89 quenched the two films, and PET-MAD relaxed them, and then, with every mass set to 25 u, melted the middle of the stack at 5000 K, held it at 3200 K for 4.5 ps, cooled it to 1400 K in 9 ps and then to 100 K, and relaxed it. r²SCAN in VASP at 420 eV (PAW, Γ point, dipole correction) then relaxed it for up to 12 steps, towards 0.12 eV/Å. Atoms tagged 0 stayed where the potentials put them, and those tagged 2 moved as one body. A threshold shift is the vacuum step of a blank, which is the same stack with a layer of HfO₂, less this stack's. The learned potential is poor for open 4f shells, so it melted Y in place of Eu, and only the DFT relaxation tells the two apart. There Eu is trivalent, with its 4f electrons held in the core, so their levels are left out of the gap. Our DFT code has no PAW file of Eu, Gd or Yb with 4f in the core, so VASP calculated these cells. The undoped ones are our DFT code's.", "check_against_measurements": "This method missed its check: for six elements, differences between mean shifts were 0.32 V off, where 0.25 was allowed and predicting no change gives 0.44. That supports a large change's direction, and not its size. The other quantities are unchecked. Measured with Al alone, in other stacks: +40 mV for each 10¹⁴/cm² (Suarez-Segovia et al., IEEE Electron Device Letters), and +0.12 V for 0.56 nm of its oxide (Zheng et al., IEEE Transactions on Electron Devices, 2022). No measured shift was compared for Eu.", "limits": "There is no silicon channel, gate metal or fixed charge, and the layer was put at the interface by hand. The potentials have no explicit long-range electrostatics. PET-MAD's energies favour large dipoles more than r²SCAN's do, so it probably exaggerates differences between layers. The slab's free faces can set its gap. The melt's height is fixed by an assumed volume for each oxide, which the added thickness mostly repeats.", "note": "This is one small glass. Its step scatters from glass to glass by 0.6 to 1.2 V, depending on the layer, so only the mean of many is a prediction. A state's shares are of its weight inside VASP's PAW spheres, and another division would give other shares.", "zero_of_the_shifts": "The blank only adds HfO₂ to HfO₂, which should shift nothing, yet its vacuum step lies 0.26 ± 0.05 V from that of the stack with no layer, for an unknown cause. So the zero of these shifts is unsure by about that much, and those from the blank were mostly more negative than the measured ones. This layer's mean shift is negative from the blank and positive from the stack with no layer, so the calculation doesn't show which way it moves a threshold.", "threshold_shift_of_all_cells_V": {"mean": -0.202, "standard_error": 0.072, "cells": 128, "mean_from_the_stack_with_no_layer": 0.062}, "r2SCAN": {"vacuum_step_hafnia_less_silica_eV": -1.532, "slab_gap_eV": 4.362, "highest_filled_state_shares": {"Si": 0.0, "O": 0.87, "Hf": 0.01, "Al": 0.0, "Eu": 0.12}, "lowest_empty_state_shares": {"Si": 0.0, "O": 0.15, "Hf": 0.85, "Al": 0.0, "Eu": 0.0}, "threshold_shift_V": -0.385, "largest_force_left_eV_per_angstrom": 1.056, "dopants": {"Al": {"effective_coordination_number": 3.92, "oxygen_bond_angstrom": 1.774, "share_of_its_oxygens_on_Si": 0.6, "share_of_its_oxygens_on_Hf": 0.27}, "Eu": {"effective_coordination_number": 5.27, "oxygen_bond_angstrom": 2.32, "share_of_its_oxygens_on_Si": 0.45, "share_of_its_oxygens_on_Hf": 0.55}}, "Si_O_Si_bridges": 40, "oxygens_on_one_Si": 16, "O_O_bonds": 0}, "structure_from_the_learned_potentials": {"cell_angstrom": [10.5, 10.5, 29.0], "elements": "Si Si O O Si O Si O O O O O Si O O O Si O O O O Si O O Si O O O O O Si O O O O O O Si O O Si O O O Si O O O O O O Si O Si O O O Si O Si Si O Si Si Si Si Si O Si O Si O O O O Hf O Hf O O Hf O O Hf Hf Hf O Hf Hf O Hf O O O O O O O O Hf Hf O O O Hf Hf O Hf O O O O O Hf O O Hf Hf O O O Hf O O O O O Hf O O O Hf Hf O O O O Hf Hf Hf O O O O O Al Eu O O O O Al Al O O Al O Eu Eu O Eu O O O", "tags": "11101100101010010100111100111001100011101110011100100000011110100000011022212222111112112111122221212221221222112112221111211121112221221121212111111111111111111111", "positions_angstrom": [[5.342, 9.536, 15.058], [8.425, 6.453, 12.512], [8.807, 8.058, 12.507], [8.092, 8.083, 7.813], [0.222, 2.84, 9.133], [5.969, 10.086, 13.665], [3.524, 4.917, 7.839], [3.116, 3.634, 6.894], [0.948, 8.105, 12.01], [4.098, 6.416, 5.347], [5.71, 4.602, 10.265], [0.769, 2.7, 5.918], [2.362, 7.531, 11.393], [2.774, 8.664, 6.317], [2.64, 6.227, 7.48], [7.541, 1.449, 9.829], [5.498, 5.743, 5.979], [9.591, 7.795, 10.0], [1.29, 6.825, 5.391], [4.812, 10.078, 5.911], [5.019, 10.126, 10.774], [7.69, 2.229, 11.258], [3.762, 9.137, 15.027], [3.218, 7.496, 12.799], [6.309, 0.128, 6.105], [5.06, 5.32, 7.486], [6.39, 1.904, 12.17], [3.628, 3.073, 11.409], [3.407, 4.374, 9.318], [6.863, 2.955, 7.548], [2.055, 2.389, 6.874], [5.129, 2.208, 9.262], [2.961, 8.505, 10.273], [10.346, 6.828, 7.732], [1.585, 2.335, 8.432], [8.13, 5.674, 8.826], [1.174, 1.774, 12.161], [10.312, 1.155, 11.458], [2.666, 0.679, 10.452], [6.619, 6.899, 5.923], [10.167, 0.326, 15.168], [10.229, 1.535, 9.912], [2.168, 5.987, 11.028], [3.594, 10.123, 8.346], [2.75, 7.057, 6.086], [7.282, 6.268, 11.328], [8.003, 3.759, 10.793], [10.071, 10.076, 11.404], [6.418, 1.572, 5.346], [9.166, 7.465, 5.491], [0.466, 4.024, 10.166], [3.431, 10.082, 6.74], [10.021, 4.987, 5.981], [7.791, 7.989, 6.206], [2.642, 0.963, 6.376], [6.151, 4.342, 5.372], [6.517, 0.387, 7.69], [4.532, 3.486, 10.044], [8.67, 10.114, 15.502], [3.645, 9.975, 9.954], [2.752, 1.613, 11.765], [9.66, 3.036, 7.901], [7.307, 5.096, 10.218], [9.029, 7.041, 8.652], [10.364, 6.546, 6.121], [6.956, 3.012, 5.915], [6.589, 1.735, 8.576], [8.534, 3.008, 5.519], [9.867, 3.431, 6.326], [9.554, 1.782, 14.853], [9.929, 8.498, 11.439], [7.341, 9.453, 5.653], [6.027, 7.396, 23.648], [8.419, 9.144, 21.641], [3.22, 0.395, 23.595], [5.96, 3.855, 17.593], [5.698, 2.145, 21.837], [9.836, 0.391, 22.126], [6.026, 0.396, 23.648], [3.17, 9.146, 21.639], [10.467, 7.395, 18.006], [6.976, 7.366, 19.658], [2.066, 3.581, 18.977], [3.384, 2.181, 19.547], [0.332, 4.061, 18.12], [7.171, 9.144, 23.226], [1.447, 8.779, 18.503], [8.362, 2.119, 19.438], [4.585, 7.395, 22.121], [0.38, 4.538, 16.119], [3.126, 9.273, 19.471], [0.677, 0.36, 16.443], [7.024, 9.196, 17.817], [5.698, 5.644, 21.836], [3.169, 2.146, 21.639], [0.778, 0.392, 23.651], [3.169, 5.648, 21.639], [0.565, 9.906, 14.154], [8.468, 3.896, 23.6], [8.064, 5.625, 19.514], [1.923, 5.642, 23.226], [6.027, 3.896, 23.65], [0.448, 9.144, 21.838], [9.999, 2.178, 18.143], [7.172, 5.644, 23.226], [1.922, 2.143, 23.226], [9.43, 5.52, 18.032], [7.172, 2.144, 23.227], [0.777, 3.893, 23.654], [3.218, 3.895, 23.594], [9.573, 7.375, 19.875], [3.978, 7.36, 19.804], [8.419, 2.146, 21.642], [2.043, 8.551, 14.22], [4.465, 0.397, 19.983], [3.219, 7.395, 23.597], [9.835, 7.393, 22.126], [4.586, 3.896, 22.122], [2.044, 0.644, 19.337], [9.596, 3.927, 19.982], [6.987, 5.689, 17.577], [3.171, 5.464, 19.403], [0.447, 5.643, 21.839], [7.103, 0.42, 19.721], [6.84, 3.696, 15.81], [9.494, 9.252, 18.076], [0.446, 2.143, 21.841], [5.765, 0.412, 18.135], [4.355, 3.909, 20.091], [4.381, 9.32, 17.97], [0.779, 7.393, 23.651], [1.924, 9.142, 23.225], [9.835, 3.892, 22.127], [9.064, 7.412, 16.419], [8.468, 7.395, 23.601], [8.468, 0.394, 23.599], [7.079, 3.81, 19.341], [8.127, 9.128, 19.575], [4.586, 0.396, 22.123], [0.369, 0.236, 18.344], [5.697, 9.146, 21.836], [9.608, 0.395, 20.025], [8.419, 5.647, 21.641], [3.314, 5.029, 14.925], [1.418, 5.986, 18.527], [1.566, 5.25, 14.97], [5.539, 7.376, 17.871], [3.697, 0.961, 12.87], [8.979, 1.79, 12.14], [1.466, 4.743, 13.202], [7.26, 1.856, 17.623], [0.732, 5.004, 11.578], [7.939, 8.755, 16.293], [6.272, 8.285, 15.643], [5.695, 0.325, 16.044], [5.316, 0.457, 12.307], [7.901, 5.949, 13.921], [3.598, 5.135, 12.93], [8.501, 5.338, 15.829], [4.436, 5.342, 17.88], [7.443, 1.603, 15.241], [9.741, 5.719, 11.986], [1.347, 7.042, 15.185], [4.645, 2.206, 17.979]]}, "structure_after_r2SCAN": {"cell_angstrom": [10.5, 10.5, 29.0], "elements": "Si Si O O Si O Si O O O O O Si O O O Si O O O O Si O O Si O O O O O Si O O O O O O Si O O Si O O O Si O O O O O O Si O Si O O O Si O Si Si O Si Si Si Si Si O Si O Si O O O O Hf O Hf O O Hf O O Hf Hf Hf O Hf Hf O Hf O O O O O O O O Hf Hf O O O Hf Hf O Hf O O O O O Hf O O Hf Hf O O O Hf O O O O O Hf O O O Hf Hf O O O O Hf Hf Hf O O O O O Al Eu O O O O Al Al O O Al O Eu Eu O Eu O O O", "tags": "11101100101010010100111100111001100011101110011100100000011110100000011022212222111112112111122221212221221222112112221111211121112221221121212111111111111111111111", "positions_angstrom": [[6.017, 9.29, 14.832], [8.631, 6.32, 12.529], [8.985, 7.929, 12.569], [8.092, 8.083, 7.813], [0.247, 2.883, 9.142], [6.389, 9.944, 13.386], [3.524, 4.917, 7.839], [3.116, 3.634, 6.894], [0.954, 8.064, 11.453], [4.098, 6.416, 5.347], [5.756, 4.568, 10.351], [0.769, 2.7, 5.918], [2.48, 7.578, 11.381], [2.774, 8.664, 6.317], [2.64, 6.227, 7.48], [7.581, 1.452, 9.809], [5.498, 5.743, 5.979], [9.394, 7.86, 9.985], [1.29, 6.825, 5.391], [4.812, 10.078, 5.911], [5.219, 10.231, 10.662], [7.785, 2.234, 11.222], [4.42, 9.01, 14.983], [3.172, 7.579, 12.896], [6.309, 0.128, 6.105], [5.06, 5.32, 7.486], [6.528, 1.911, 12.184], [3.703, 2.998, 11.38], [3.46, 4.366, 9.32], [6.863, 2.955, 7.548], [2.055, 2.389, 6.874], [5.144, 2.194, 9.243], [3.351, 8.422, 10.321], [10.346, 6.828, 7.732], [1.585, 2.335, 8.432], [8.13, 5.674, 8.826], [1.296, 1.727, 12.17], [10.4, 1.153, 11.519], [2.748, 0.549, 10.523], [6.619, 6.899, 5.923], [10.849, -0.152, 14.826], [10.252, 1.613, 9.998], [2.452, 5.997, 11.046], [3.594, 10.123, 8.346], [2.75, 7.057, 6.086], [7.423, 6.19, 11.383], [8.109, 3.742, 10.734], [9.962, 10.107, 11.503], [6.418, 1.572, 5.346], [9.166, 7.465, 5.491], [0.616, 4.077, 10.137], [3.431, 10.082, 6.74], [10.021, 4.987, 5.981], [7.791, 7.989, 6.206], [2.642, 0.963, 6.376], [6.151, 4.342, 5.372], [6.517, 0.387, 7.69], [4.566, 3.458, 10.034], [9.367, 9.679, 15.145], [3.808, 9.952, 9.937], [2.882, 1.53, 11.798], [9.66, 3.036, 7.901], [7.369, 5.078, 10.218], [9.029, 7.041, 8.652], [10.364, 6.546, 6.121], [6.956, 3.012, 5.915], [6.589, 1.735, 8.576], [8.534, 3.008, 5.519], [9.867, 3.431, 6.326], [10.353, 1.355, 14.629], [9.92, 8.507, 11.373], [7.341, 9.453, 5.653], [6.908, 6.884, 23.298], [9.3, 8.632, 21.291], [4.101, -0.117, 23.245], [6.835, 3.291, 17.41], [6.579, 1.633, 21.487], [10.717, -0.12, 21.776], [6.908, -0.116, 23.298], [4.051, 8.634, 21.288], [11.334, 6.899, 17.503], [7.807, 6.872, 19.317], [2.936, 3.078, 18.63], [4.232, 1.679, 19.217], [1.171, 3.591, 17.862], [8.052, 8.632, 22.875], [2.299, 8.276, 18.163], [9.252, 1.608, 19.125], [5.466, 6.883, 21.771], [1.176, 4.099, 15.892], [3.97, 8.773, 19.128], [1.543, -0.532, 15.972], [7.869, 8.721, 17.476], [6.579, 5.132, 21.486], [4.05, 1.634, 21.289], [1.659, -0.12, 23.301], [4.05, 5.136, 21.289], [1.141, 9.542, 13.631], [9.349, 3.384, 23.25], [8.936, 5.169, 19.198], [2.804, 5.13, 22.876], [6.908, 3.384, 23.3], [1.329, 8.632, 21.488], [10.899, 1.627, 17.761], [8.053, 5.132, 22.876], [2.804, 1.631, 22.876], [10.272, 5.074, 17.715], [8.053, 1.632, 22.876], [1.658, 3.381, 23.304], [4.099, 3.383, 23.244], [10.404, 6.877, 19.564], [4.809, 6.853, 19.442], [9.3, 1.634, 21.292], [2.589, 8.505, 14.591], [5.325, -0.099, 19.669], [4.1, 6.884, 23.247], [10.716, 6.881, 21.776], [5.467, 3.384, 21.772], [2.922, 0.144, 18.888], [10.506, 3.402, 19.637], [7.823, 5.113, 17.32], [4.003, 4.944, 19.07], [1.328, 5.131, 21.489], [8.015, -0.124, 19.437], [7.604, 3.143, 15.561], [10.365, 8.72, 17.743], [1.328, 1.631, 21.491], [6.658, -0.071, 17.888], [5.22, 3.394, 19.756], [5.234, 8.868, 17.66], [1.66, 6.881, 23.301], [2.805, 8.63, 22.875], [10.716, 3.381, 21.777], [9.693, 6.941, 16.086], [9.349, 6.883, 23.251], [9.349, -0.118, 23.249], [7.988, 3.33, 19.141], [9.011, 8.57, 19.227], [5.468, -0.116, 21.773], [1.21, -0.291, 17.983], [6.578, 8.634, 21.485], [10.531, -0.125, 19.677], [9.3, 5.135, 21.291], [3.919, 5.127, 14.698], [2.236, 5.474, 18.238], [2.188, 5.101, 14.886], [6.338, 6.845, 17.509], [3.907, 0.924, 12.871], [9.049, 1.836, 12.218], [1.83, 4.755, 13.159], [8.068, 1.445, 17.475], [1.003, 5.004, 11.57], [8.614, 8.294, 15.877], [6.928, 7.983, 15.235], [6.564, -0.005, 15.803], [5.5, 0.431, 12.246], [8.118, 5.7, 13.895], [4.013, 5.215, 12.652], [9.24, 4.8, 15.5], [5.264, 4.785, 17.574], [8.111, 1.218, 14.576], [9.972, 5.616, 12.016], [1.921, 6.852, 15.541], [5.481, 1.686, 17.685]]}, "run_times": ["melt and quench of 2 cells with the learned potential PET-MAD, 64 runs (164 atoms): 2,429 to 6,359 s each on 4 vCPUs (AMD EPYC, Intel Xeon).", "r²SCAN relaxation in VASP, 128 runs (164 atoms): 1,006 to 4,947 s each on 16 vCPUs (AMD EPYC, Intel Xeon).", "HSE06 single point in VASP, 4 runs (164 atoms): 1,212 to 1,855 s each on 16 vCPUs (AMD EPYC)."]}